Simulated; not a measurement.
{"material": "amorphous Ti₄₂Te₅₈ oxide", "nominal_atomic_percent": {"O": 66.67, "Te": 19.33, "Ti": 14.0}, "how_its_cells_were_made": "The learned potential PET-MAD-S 1.6 cooled 6 melts of about 100 atoms (starting temperature 2900 to 3200 K) at 64 to 71 K/ps, with its pressure corrected to DFT's, to 45% of their starting temperature, and then to 300 K in a few ps. VASP, in r²SCAN+rVV10 without spin, then relaxed each glass's atoms and volume at 0 K. Springs kept the hot anions from pairing. So fast a quench leaves more disorder than a real glass has, and the composition may really crystallise or unmix.", "cell": "Number 2 of 6. One cell's values scatter about the glass's.", "atoms_in_the_cell": {"O": 66, "Te": 19, "Ti": 14}, "structure": {"method": "A learned potential's quench, last relaxed in r²SCAN+rVV10 by our DFT code.", "cubic_cell_side_angstrom": 11.207, "positions_angstrom": {"O": [[4.28, 6.51, 8.24], [10.92, 4.83, 2.83], [4.31, 2.88, 11.21], [6.93, 10.68, 2.68], [9.91, 2.56, 6.58], [1.25, 6.58, 1.42], [1.37, 6.64, 9.67], [0.52, 10.93, 6.61], [4.04, 5.2, 5.75], [5.47, 0.33, 0.57], [5.61, 6.55, 4.14], [9.61, 8.15, 1.29], [2.61, 8.75, 8.29], [3.21, 9.67, 5.68], [0.72, 9.9, 1.53], [5.25, 0.47, 6.66], [3.47, 0.97, 8.89], [2.39, 3.76, 8.4], [3.81, 4.77, 2.92], [4.51, 2.72, 4.52], [8.88, 8.86, 8.26], [0.38, 1.66, 1.23], [8.92, 1.35, 3.29], [8.57, 5.84, 1.92], [10.4, 7.28, 3.66], [0.61, 7.55, 5.82], [6.79, 1.44, 4.55], [7.16, 9.26, 0.23], [0.35, 3.82, 10.06], [0.76, 1.93, 7.97], [10.21, 6.52, 8.57], [3.62, 9.7, 2.11], [4.38, 3.0, 7.24], [3.11, 2.06, 2.18], [8.75, 3.8, 4.51], [4.58, 7.22, 1.53], [2.94, 7.25, 3.4], [5.37, 9.05, 7.63], [7.15, 7.94, 2.62], [1.9, 4.19, 1.01], [6.25, 5.21, 0.46], [8.47, 4.75, 7.67], [1.74, 0.61, 3.76], [0.56, 9.68, 4.27], [9.43, 10.84, 1.11], [2.71, 1.22, 5.88], [10.95, 4.92, 5.52], [7.24, 2.12, 7.17], [3.51, 5.71, 11.09], [6.83, 9.93, 5.29], [9.12, 9.71, 3.57], [1.94, 5.73, 6.99], [6.65, 4.57, 3.16], [6.5, 10.98, 9.41], [8.53, 3.3, 1.55], [7.49, 6.57, 9.49], [5.16, 4.51, 9.18], [9.13, 0.08, 5.86], [0.01, 9.13, 9.83], [2.73, 0.04, 0.06], [6.21, 2.21, 2.12], [10.45, 5.77, 0.19], [1.64, 3.48, 4.47], [6.45, 3.97, 5.69], [9.76, 0.23, 8.74], [7.18, 2.99, 10.5]], "Te": [[10.86, 0.22, 2.22], [10.33, 8.69, 4.89], [0.44, 3.8, 8.21], [3.76, 8.23, 6.91], [0.6, 7.83, 8.46], [5.46, 2.6, 9.78], [8.43, 6.7, 7.92], [5.18, 6.18, 10.29], [6.61, 10.48, 7.1], [10.72, 3.54, 4.14], [5.4, 0.59, 2.49], [4.58, 8.16, 3.19], [2.35, 9.58, 0.66], [5.62, 10.0, 10.67], [2.3, 2.31, 0.51], [7.53, 6.3, 3.54], [8.05, 4.55, 0.19], [1.39, 5.95, 5.18], [9.4, 9.89, 9.75]], "Ti": [[1.8, 10.79, 5.31], [5.03, 4.58, 4.27], [2.73, 2.14, 4.09], [2.81, 1.88, 7.68], [10.34, 0.81, 7.07], [8.03, 11.18, 4.37], [8.2, 3.48, 6.43], [8.33, 9.27, 1.79], [7.72, 2.74, 3.09], [3.74, 4.89, 7.49], [10.45, 6.55, 1.88], [5.7, 2.22, 6.05], [3.07, 5.93, 1.78], [0.94, 5.42, 11.06]]}}, "density": {"method": "The volume that VASP's r²SCAN+rVV10 gave after the learned potential's quench.", "known_error": "It was 4% from the measured density (root mean square) in 45 oxide glasses and dense films.", "g_per_cm3": 4.9}, "thermal_conductivity": {"method": "Calculated by the harmonic theory of Allen and Feldman, in r²SCAN+rVV10 without spin, by our plane-wave PAW DFT code. That relaxed the cell's atoms again at its volume, to 0.003 eV/Å, and found its force constants by perturbation theory, at 500 eV and Γ. They were interpolated to 4×4×4 wavevectors, with the long-ranged forces of the Born charges. A mode's diffusivity sums its couplings to the others by the heat flux, and we gave that sum's delta function a Gaussian's standard deviation of 1.1 meV, which is four spacings of the lower half of the modes. The modes have Bose–Einstein statistics, and the structure is frozen at every temperature. Anharmonicity, the long free paths of sound waves, any electrons' heat and a film's interfaces are left out.", "known_error": "It usually reads low, and it failed its check on films. For about 55 bulk oxide glasses at room temperature, it gave a median 0.8 of the measured value, and 0.65 to 1.1 for eight in ten. About a quarter of those were measured as diffusivities, which we multiplied by our own heat capacities. For 19 oxide and nitride films the median was 0.8 too, but that range was 0.5 to 1.6, and it predicted the changes between one laboratory's films no better than assuming none. In–Zn and In–Ga–Zn oxides read 0.45 to 0.75, and no oxide of Hf or Zr could be checked. Other temperatures are nearly unchecked, and the cold values can be much lower still, as Si₃N₄'s was at 100 K.", "at_300_k_w_per_m_k": 0.665, "along_x_y_and_z_at_300_k_w_per_m_k": [0.692, 0.698, 0.607], "by_temperature_w_per_m_k": {"100 K": 0.349, "150 K": 0.467, "200 K": 0.554, "250 K": 0.618, "300 K": 0.665, "400 K": 0.727, "500 K": 0.762, "600 K": 0.783}}, "dielectric_response": {"method": "Perturbation theory in r²SCAN+rVV10 by our DFT code, on a shifted 2×2×2 mesh, with the ions' part from the harmonic modes at Γ. One soft mode can dominate that part in a cell.", "known_error": "These weren't themselves checked against measurements. In 356 oxide cells both constants were a median 2% above those of a method in VASP, whose static constant erred by about 25% against measured oxides. That one was 1.6 to 1.8 times too high for five of nine films with much La or Zr, and only 0.4 to 0.6 of the four highest measured constants, those of Nb₂O₅, SrTa₂O₆, LaLuO₃ and a bismuth borate.", "electronic_dielectric_constant": 4.96, "static_dielectric_constant": 26.7, "mean_born_charges_e": {"O": -2.4, "Te": 4.5, "Ti": 5.22}}, "run_times": ["r²SCAN+rVV10 relaxation, perturbation theory with a field and Allen–Feldman sums in our DFT code (99 atoms): 736 s on 16 vCPUs (AMD EPYC)."]}